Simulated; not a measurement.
{"formula": "Ti4Ni3Pd2", "space_group": "C2/m", "property": "magnetic ground state among collinear orders", "method": {"name": "r²SCAN", "program": "dft", "known_error": "On metals with no moment on V to Ni or in an f shell in our tests, it told rightly whether a magnet has a net moment or is an antiferromagnet in 4 of 7, gave moments to 7 of 18 that have no magnetic order, and made weak magnets' moments several times too large. Its competing phases and elements may have used any of our builds. Put on one zero, their energies agreed within 0.13 meV per atom in nine of ten, but about one magnetic run in fifty ended in another state."}, "notes": ["The moments are spins alone, and a site's is that within a sphere whose radius is about 0.4 of its atom's shortest bond.", "A label such as Ti1 counts that element's sites, in the structure's order.", "The polarisation is averaged over about 0.1 eV.", "Moments that are too large can reverse the polarisation's sign, as they do in iron.", "In our tests r²SCAN made most magnetic metals' net moments too large, a few by over half. A weak moment can be several times too large, and even a large one may not be real."], "caution": "Some of these results are doubtful; see the notes after them.", "structure": {"cell": {"a": 8.42, "b": 3.809, "c": 8.146, "beta": 107.18}, "sites": [["Ti", "4i", 0.0305, 0, 0.3459], ["Ti", "4i", 0.3393, 0, 0.1094], ["Ni", "2a", 0, 0, 0], ["Ni", "4i", 0.3437, 0, 0.4458], ["Pd", "4i", 0.3205, 0, 0.7724]], "relaxed_in": "r²SCAN", "starting_structure": "a calculated one from the Alexandria database"}, "values": {"magnetic_order": "ferromagnetic", "kind_of_order_is_decided_in_this_method": false, "net_moment_μB_per_formula_unit": 2.49, "magnetisation_T": 0.23, "site_moments_μB": {"Ti1": 0.23, "Ti2": 0.63, "Ni1": 0.18, "Ni2": 0.03}, "spin_polarisation_at_fermi_level_percent": 52, "list_of_orders": [{"order": "parallel spins", "energy_meV_per_magnetic_atom": 0}, {"order": "spins opposed in none of the Ti1–Ti1 pairs at 2.71 Å, none of the Ti2–Ti2 pairs at 2.74 Å, all at 3.65 Å and all of the Ti1–Ti2 pairs at 3.67 Å", "energy_meV_per_magnetic_atom": 3.0}, {"order": "spins opposed in none of the Ti2–Ti2 pairs at 2.74 Å and all at 3.65 Å (0.6 μB on only half of the Ti)", "energy_meV_per_magnetic_atom": 5.3}, {"order": "spins opposed in all of the Ti1–Ti1 pairs at 2.71 Å, none of the Ti2–Ti2 pairs at 2.74 Å, none at 3.65 Å and none of the Ti1–Ti2 pairs at 3.67 Å", "energy_meV_per_magnetic_atom": 8.3}]}, "ground_state": {"method": "r²SCAN", "program": "dft", "energy_above_hull_meV_per_atom": 93}, "notes_on_the_results": {"notes": ["By their coarse meshes of k-points, the list's energies can be several meV off.", "The magnetic order is undecided, since the lowest states are too close to rank with confidence. One of them has opposed spins and no net moment, and the values are for another.", "This is the lowest state found from 27 collinear starts. The list's distances and energies, per magnetic atom, are from rougher runs with fewer k-points, on the structure relaxed from parallel spins. With the two compared states relaxed and with the full k-points, the best other state lies 2.9 meV per magnetic atom higher. The list leaves out further states, from +30 up. The atoms that count as magnetic here are half of the Ti."]}}